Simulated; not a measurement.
{"material": "CoSi₂ on AlSb(110)", "family": "semiconductors under one contact", "design": {"semiconductor": "AlSb", "face": "(110)", "contact": "CoSi2"}, "name": "CoSi₂ on AlSb(110)", "semiconductor": "AlSb", "semiconductor_face": "(110)", "contact": "CoSi2", "contact_structure": "fluorite type", "contact_space_group": "Fm-3m", "spin": "none, so any magnetic order is left out", "terminating_element": null, "segregated_element": null, "method": "Periodic cells of alternating semiconductor and contact, each with two interfaces and its own orientation of the contact, which takes the strain. The learned potential PET-MAD chose each cell's endings and arrangement. Our DFT code then relaxed all but the semiconductor's middle in r²SCAN (PAW, 480 eV). A barrier joins r²SCAN's Fermi level to the bulk's HSE06 band edges through the electrostatic potential in that middle, with spin–orbit coupling in the valence edge. It and the interface energy are means of the cell's two interfaces. The interface energy is against the bulk semiconductor and the strained contact, whose strain energy is the learned potential's, at the chemical potentials given, which are in the middle of any range that is left free, and against the pure element for any added atoms. That with no reservoir has each cell at the potentials that favour it least, of those that the two crystals allow. A relaxation has settled once its forces are under 0.12 eV/Å and the next step promises under 0.03 eV, or once they are under 0.35 eV/Å and two steps have gained under 0.03 eV.", "check_against_measurements": {"summary": "The calculated electron barriers were compared with 84 published values, for cleanly laid metals and a few silicides on 16 semiconductors, and their difference between two semiconductors under one contact was 0.42 eV off (root mean square), or 0.38 eV without two partly finished cases. Diamond, SiC, GaN and ZnO were then set aside, as their barriers had been 0.6 to 1.2 eV off in separate checks of changing the contact, and on the other eleven it was 0.30 eV off, against 0.58 eV for predicting none, with barriers that were 0.16 eV too low on average, and nearly 0.4 eV on ZnS, ZnTe and CdTe. The difference between two contacts on one III–V crystal was worse than predicting none, and so was that between two nitrides or other such compounds on Si or Ge. On Ge, counting a later comparison, six of the seven contacts that were calculated under 0.35 eV measure 0.49 to 0.60. The ordered alloys, InAs, GaSb, AlSb, AlP, BP, BAs, BeTe, CdSe, the polar faces of CdS, compound contacts on any of these but Si and Ge, hole barriers, interface energies and the effect of changing the face are unchecked.", "properties": {"electron barrier": {"bar": "missed, with an error in a change of 0.42 eV, against a bar of 0.40 and 1.50 for predicting no change, once two partly finished cases are counted", "least_change_taken_as_resolved": "0.45 eV"}}, "failed": {"a barrier's change between two contacts on one III–V crystal": "an error in a change of 0.22 eV, against a bar of 0.40 and 0.17 for predicting no change", "a barrier's change between two nitrides or other such compounds on Si or Ge": "an error in a change of 0.36 eV, against a bar of 0.40 and 0.26 for predicting no change"}}, "notes": ["every interface is clean and at 0 K; the search lets the outer 3 to 4 Å of each crystal mix, which for a reactive metal can take up most or all of the contact, as that may be only 11 Å thick", "the search is short and can miss the lowest arrangement, and the barriers have no image lowering or band bending", "the k-mesh is shifted to leave out the zone's centre, so states at a band's very edge aren't sampled; a negative barrier means that the Fermi level lies in the band, and its size is rough", "VASP supplied the band edges' small steps from the k-mesh to the true extrema, and the spin–orbit shift"], "electron_barrier_eV": 0.99, "hole_barrier_eV": 0.58, "hse06_band_gap_eV": 1.57, "interface_energy_J_per_m2": 1.33, "interface_energy_with_no_reservoir_J_per_m2": 1.63, "values_are": "means over the cells", "cells_without_a_result": 0, "barrier_standard_error_eV": 0.1, "barrier_standard_error_is": "from the 0.14 eV by which such a contact's cells usually scatter", "chemical_potentials_against_the_elements_eV": {"Al": -0.27, "Sb": -0.27, "Co": -0.62, "Si": -0.31}, "cells": [{"contact_face": "(110)", "contact_strains_percent": [0.7, 0.7], "area_angstrom2": 81.0, "formula": "Al39Co31Sb39Si56", "electron_barrier_eV": 0.96, "hole_barrier_eV": 0.61, "interface_energy_J_per_m2": 1.36, "rough_electron_barriers_at_the_semiconductors_upper_and_lower_faces_from_the_field_in_its_middle_eV": [1.03, 0.89], "k_mesh": [4, 4, 1], "largest_force_eV_per_angstrom": 0.088, "relaxation_settled": true, "thickest_mixed_layer_angstrom": 0.6, "contact_atoms": 87, "contact_atoms_over_3.6_angstrom_from_the_semiconductors": 58, "structure_from_the_learned_potential": {"lattice_angstrom": [[4.37, 6.18, 0.0], [-8.74, 6.18, 0.0], [1.126, 0.604, 41.607]], "species": ["Si", "Si", "Si", "Co", "Co", "Si", "Si", "Si", "Co", "Si", "Si", "Co", "Si", "Co", "Si", "Si", "Si", "Co", "Si", "Si", "Co", "Si", "Si", "Co", "Co", "Al", "Al", "Al", "Co", "Sb", "Sb", "Sb", "Sb", "Al", "Sb", "Al", "Al", "Sb", "Al", "Sb", "Sb", "Sb", "Al", "Al", "Sb", "Al", "Sb", "Al", "Sb", "Al", "Al", "Al", "Al", "Sb", "Sb", "Sb", "Al", "Al", "Al", "Sb", "Sb", "Sb", "Al", "Al", "Al", "Sb", "Sb", "Sb", "Al", "Al", "Al", "Sb", "Sb", "Sb", "Al", "Al", "Al", "Sb", "Sb", "Sb", "Al", "Al", "Al", "Sb", "Sb", "Sb", "Al", "Al", "Sb", "Sb", "Sb", "Al", "Al", "Sb", "Al", "Sb", "Al", "Sb", "Sb", "Sb", "Sb", "Al", "Al", "Al", "Co", "Co", "Si", "Co", "Si", "Co", "Si", "Co", "Si", "Si", "Si", "Si", "Si", "Si", "Co", "Si", "Co", "Co", "Si", "Si", "Si", "Si", "Co", "Si", "Si", "Co", "Co", "Co", "Co", "Si", "Si", "Si", "Si", "Si", "Si", "Si", "Si", "Co", "Co", "Co", "Co", "Si", "Si", "Si", "Si", "Si", "Si", "Si", "Si", "Co", "Co", "Co", "Co", "Si", "Si", "Si", "Si", "Si", "Si", "Si", "Si"], "cartesian_positions_angstrom": [[-5.374, 6.558, -18.212], [-3.074, 4.942, -18.169], [-1.004, 8.054, -18.138], [-3.167, 7.248, -18.141], [-5.302, 4.223, -18.099], [-3.109, 9.591, -18.07], [1.232, 1.89, -18.017], [1.238, 6.563, -17.993], [-0.945, 1.112, -17.93], [3.491, 4.988, -17.951], [-0.95, 3.425, -17.955], [1.258, 4.23, -17.899], [-4.183, 3.321, -16.412], [-4.227, 5.783, -16.343], [-6.241, 9.541, -16.227], [0.011, 5.058, -16.225], [-2.06, 6.582, -16.256], [-6.31, 7.292, -16.228], [-4.157, 8.073, -16.212], [-6.399, 5.032, -16.21], [-0.01, 7.344, -16.14], [-2.086, 1.908, -16.097], [0.212, 0.354, -16.035], [-4.001, 10.277, -16.028], [-2.191, 4.285, -16.03], [-1.848, 8.824, -14.734], [1.201, 6.479, -14.307], [1.36, 1.986, -14.302], [-0.955, 1.261, -14.228], [-4.101, 4.629, -14.076], [-5.293, 10.998, -14.006], [-0.759, 3.818, -13.938], [-2.133, 7.834, -12.186], [-0.174, 5.993, -12.062], [2.076, 7.681, -11.951], [-4.248, 6.277, -11.929], [-0.017, 0.111, -11.907], [-6.473, 7.669, -11.887], [-2.153, 9.297, -9.912], [-4.357, 10.799, -9.823], [-0.016, 4.596, -9.809], [-4.345, 4.67, -9.812], [-2.212, 3.1, -9.79], [-6.542, 9.287, -9.781], [-2.176, 7.758, -7.7], [-4.362, 12.348, -7.641], [2.182, 7.696, -7.647], [-0.02, 6.184, -7.637], [-6.555, 7.719, -7.63], [-4.356, 6.205, -7.62], [-2.185, 9.27, -5.463], [-6.555, 9.27, -5.463], [-2.185, 3.09, -5.463], [-4.37, 4.635, -5.463], [-4.37, 10.816, -5.463], [0.0, 4.635, -5.463], [-4.37, 6.18, -3.278], [-4.37, 12.361, -3.278], [0.0, 6.18, -3.278], [-2.185, 7.725, -3.278], [-6.555, 7.725, -3.278], [2.185, 7.725, -3.278], [-2.185, 9.27, -1.092], [-6.555, 9.27, -1.092], [-2.185, 3.09, -1.092], [-4.37, 4.635, -1.092], [-4.37, 10.816, -1.092], [0.0, 4.635, -1.092], [-4.37, 6.18, 1.092], [-8.74, 6.18, 1.092], [0.0, 6.18, 1.092], [-2.185, 7.725, 1.092], [-6.555, 7.725, 1.092], [2.185, 7.725, 1.092], [-2.185, 9.27, 3.278], [-6.555, 9.27, 3.278], [-2.185, 3.09, 3.278], [-4.37, 4.635, 3.278], [-4.37, 10.816, 3.278], [0.0, 4.635, 3.278], [-4.37, 6.18, 5.463], [-8.74, 6.18, 5.463], [0.0, 6.18, 5.463], [-2.185, 7.725, 5.463], [-6.555, 7.725, 5.463], [2.185, 7.725, 5.463], [-2.228, 3.094, 7.614], [2.178, 3.136, 7.62], [-4.333, 10.791, 7.634], [-4.379, 4.642, 7.643], [-0.047, 4.628, 7.664], [-2.158, 9.218, 7.705], [0.018, 0.158, 9.65], [2.088, 7.628, 9.707], [-4.323, 6.258, 9.762], [-6.49, 7.761, 9.79], [-0.063, 6.062, 9.929], [-2.174, 7.783, 10.001], [-4.306, 4.578, 11.829], [-4.556, 11.161, 11.916], [0.059, 4.168, 11.944], [-2.344, 2.673, 12.054], [-2.262, 9.527, 12.144], [-6.315, 8.962, 12.177], [-3.149, 10.985, 14.145], [-5.38, 7.926, 14.176], [-7.399, 7.098, 14.196], [1.355, 7.926, 14.199], [-5.319, 5.613, 14.19], [3.503, 6.327, 14.209], [1.2, 5.687, 14.233], [-0.865, 4.842, 14.244], [-0.856, 7.178, 14.254], [-3.127, 8.591, 14.26], [-3.034, 4.057, 14.311], [-0.953, 2.571, 14.343], [-5.221, 10.097, 14.386], [-2.02, 10.21, 16.02], [2.376, 4.84, 16.043], [0.174, 8.674, 16.059], [0.169, 1.666, 16.051], [-4.22, 4.812, 16.03], [-4.206, 7.117, 16.05], [-1.998, 5.604, 16.08], [0.202, 4.046, 16.099], [-6.415, 8.654, 16.096], [-2.014, 7.902, 16.098], [-4.13, 11.725, 16.155], [2.32, 7.164, 16.158], [1.256, 7.916, 17.965], [-3.082, 10.967, 17.958], [-0.903, 4.792, 17.949], [-5.298, 7.904, 17.923], [-0.911, 7.119, 17.962], [-5.279, 10.212, 17.96], [-3.098, 4.049, 17.933], [-7.459, 7.11, 17.97], [-5.285, 5.585, 17.944], [-0.917, 2.49, 17.96], [-3.113, 8.664, 17.965], [1.267, 5.591, 17.968], [2.372, 4.816, 19.822], [-2.011, 7.888, 19.833], [0.176, 1.705, 19.816], [-4.187, 4.817, 19.818], [0.208, 4.016, 19.815], [-4.195, 7.131, 19.802], [2.377, 7.122, 19.822], [-1.997, 10.208, 19.837], [0.167, 8.681, 19.827], [-4.192, 11.761, 19.833], [-1.995, 5.572, 19.825], [-6.405, 8.691, 19.787], [-5.348, 7.944, 21.646], [-0.844, 4.755, 21.71], [-3.119, 11.008, 21.732], [1.296, 7.885, 21.698], [-7.496, 7.139, 21.725], [-3.061, 4.012, 21.646], [-5.298, 10.249, 21.734], [-0.868, 7.09, 21.64], [1.313, 5.575, 21.728], [-3.145, 8.705, 21.646], [-0.892, 2.456, 21.719], [-5.32, 5.608, 21.649]]}, "structure_relaxed_in_r2scan": {"lattice_angstrom": [[4.37, 6.18, 0.0], [-8.74, 6.18, 0.0], [1.11, 0.613, 41.585]], "species": ["Si", "Si", "Si", "Co", "Co", "Si", "Si", "Si", "Co", "Si", "Si", "Co", "Si", "Co", "Si", "Si", "Si", "Co", "Si", "Si", "Co", "Si", "Si", "Co", "Co", "Al", "Al", "Al", "Co", "Sb", "Sb", "Sb", "Sb", "Al", "Sb", "Al", "Al", "Sb", "Al", "Sb", "Sb", "Sb", "Al", "Al", "Sb", "Al", "Sb", "Al", "Sb", "Al", "Al", "Al", "Al", "Sb", "Sb", "Sb", "Al", "Al", "Al", "Sb", "Sb", "Sb", "Al", "Al", "Al", "Sb", "Sb", "Sb", "Al", "Al", "Al", "Sb", "Sb", "Sb", "Al", "Al", "Al", "Sb", "Sb", "Sb", "Al", "Al", "Al", "Sb", "Sb", "Sb", "Al", "Al", "Sb", "Sb", "Sb", "Al", "Al", "Sb", "Al", "Sb", "Al", "Sb", "Sb", "Sb", "Sb", "Al", "Al", "Al", "Co", "Co", "Si", "Co", "Si", "Co", "Si", "Co", "Si", "Si", "Si", "Si", "Si", "Si", "Co", "Si", "Co", "Co", "Si", "Si", "Si", "Si", "Co", "Si", "Si", "Co", "Co", "Co", "Co", "Si", "Si", "Si", "Si", "Si", "Si", "Si", "Si", "Co", "Co", "Co", "Co", "Si", "Si", "Si", "Si", "Si", "Si", "Si", "Si", "Co", "Co", "Co", "Co", "Si", "Si", "Si", "Si", "Si", "Si", "Si", "Si"], "cartesian_positions_angstrom": [[-5.352, 6.541, -18.198], [-3.084, 4.941, -18.147], [-1.001, 8.047, -18.149], [-3.152, 7.232, -18.12], [-5.297, 4.217, -18.079], [-3.109, 9.582, -18.073], [1.221, 1.886, -18.048], [1.222, 6.566, -17.996], [-0.957, 1.092, -17.921], [3.5, 4.969, -17.946], [-0.953, 3.414, -17.948], [1.261, 4.234, -17.904], [-4.169, 3.321, -16.409], [-4.218, 5.778, -16.289], [-6.241, 9.541, -16.25], [0.019, 5.042, -16.228], [-2.061, 6.557, -16.24], [-6.333, 7.302, -16.25], [-4.189, 8.06, -16.236], [-6.413, 5.063, -16.227], [-0.022, 7.351, -16.134], [-2.068, 1.901, -16.097], [0.194, 0.334, -16.045], [-3.988, 10.249, -16.013], [-2.186, 4.27, -15.997], [-1.918, 8.844, -14.762], [1.214, 6.437, -14.334], [1.328, 1.97, -14.343], [-0.951, 1.224, -14.201], [-4.086, 4.611, -14.052], [-5.268, 10.99, -13.974], [-0.744, 3.824, -13.93], [-2.126, 7.84, -12.177], [-0.171, 6.002, -12.064], [2.068, 7.698, -11.943], [-4.237, 6.272, -11.925], [-0.013, 0.149, -11.905], [-6.461, 7.694, -11.912], [-2.156, 9.288, -9.905], [-4.35, 10.819, -9.828], [-0.015, 4.606, -9.808], [-4.354, 4.673, -9.797], [-2.213, 3.11, -9.781], [-6.535, 9.302, -9.797], [-2.177, 7.754, -7.686], [-4.361, 12.352, -7.646], [2.182, 7.704, -7.638], [-0.016, 6.182, -7.642], [-6.558, 7.734, -7.638], [-4.364, 6.21, -7.623], [-2.185, 9.27, -5.463], [-6.555, 9.27, -5.463], [-2.185, 3.09, -5.463], [-4.37, 4.635, -5.463], [-4.37, 10.816, -5.463], [0.0, 4.635, -5.463], [-4.37, 6.18, -3.278], [-4.37, 12.361, -3.278], [0.0, 6.18, -3.278], [-2.185, 7.725, -3.278], [-6.555, 7.725, -3.278], [2.185, 7.725, -3.278], [-2.185, 9.27, -1.092], [-6.555, 9.27, -1.092], [-2.185, 3.09, -1.092], [-4.37, 4.635, -1.092], [-4.37, 10.816, -1.092], [0.0, 4.635, -1.092], [-4.37, 6.18, 1.092], [-8.74, 6.18, 1.092], [0.0, 6.18, 1.092], [-2.185, 7.725, 1.092], [-6.555, 7.725, 1.092], [2.185, 7.725, 1.092], [-2.185, 9.27, 3.278], [-6.555, 9.27, 3.278], [-2.185, 3.09, 3.278], [-4.37, 4.635, 3.278], [-4.37, 10.816, 3.278], [0.0, 4.635, 3.278], [-4.37, 6.18, 5.463], [-8.74, 6.18, 5.463], [0.0, 6.18, 5.463], [-2.185, 7.725, 5.463], [-6.555, 7.725, 5.463], [2.185, 7.725, 5.463], [-2.223, 3.088, 7.625], [2.184, 3.141, 7.627], [-4.334, 10.804, 7.629], [-4.37, 4.643, 7.635], [-0.046, 4.63, 7.661], [-2.158, 9.237, 7.695], [0.028, 0.164, 9.66], [2.081, 7.621, 9.711], [-4.313, 6.272, 9.745], [-6.482, 7.77, 9.782], [-0.076, 6.064, 9.931], [-2.167, 7.806, 9.978], [-4.297, 4.63, 11.851], [-4.528, 11.139, 11.904], [0.042, 4.189, 11.946], [-2.359, 2.691, 12.05], [-2.24, 9.51, 12.149], [-6.338, 8.973, 12.182], [-3.135, 10.963, 14.148], [-5.372, 7.912, 14.159], [-7.397, 7.06, 14.155], [1.347, 7.931, 14.201], [-5.326, 5.601, 14.225], [3.518, 6.308, 14.151], [1.193, 5.701, 14.249], [-0.866, 4.836, 14.268], [-0.871, 7.178, 14.274], [-3.133, 8.581, 14.28], [-3.028, 4.054, 14.351], [-0.972, 2.563, 14.332], [-5.196, 10.088, 14.385], [-2.019, 10.207, 16.041], [2.382, 4.835, 16.016], [0.169, 8.673, 16.08], [0.175, 1.661, 16.005], [-4.211, 4.819, 16.055], [-4.206, 7.118, 16.054], [-1.995, 5.604, 16.096], [0.204, 4.032, 16.111], [-6.408, 8.651, 16.099], [-2.014, 7.904, 16.122], [-4.131, 11.718, 16.125], [2.329, 7.151, 16.151], [1.269, 7.912, 17.972], [-3.089, 10.973, 17.95], [-0.895, 4.792, 17.952], [-5.302, 7.904, 17.922], [-0.9, 7.11, 17.974], [-5.273, 10.209, 17.943], [-3.091, 4.046, 17.951], [-7.453, 7.098, 17.938], [-5.288, 5.586, 17.95], [-0.921, 2.492, 17.926], [-3.126, 8.668, 17.974], [1.265, 5.593, 17.944], [2.368, 4.804, 19.803], [-2.017, 7.889, 19.835], [0.184, 1.709, 19.784], [-4.196, 4.808, 19.832], [0.205, 4.012, 19.821], [-4.2, 7.121, 19.794], [2.388, 7.104, 19.825], [-2.008, 10.21, 19.829], [0.15, 8.685, 19.814], [-4.196, 11.762, 19.828], [-2.006, 5.57, 19.814], [-6.407, 8.693, 19.78], [-5.355, 7.942, 21.634], [-0.859, 4.761, 21.699], [-3.129, 11.002, 21.718], [1.289, 7.887, 21.672], [-7.514, 7.132, 21.714], [-3.06, 4.005, 21.643], [-5.31, 10.25, 21.725], [-0.865, 7.08, 21.631], [1.299, 5.572, 21.704], [-3.161, 8.708, 21.634], [-0.898, 2.458, 21.695], [-5.342, 5.614, 21.642]]}}, {"contact_face": "(100)", "contact_strains_percent": [0.7, -5.1], "area_angstrom2": 81.0, "formula": "Al39Co36Sb37Si60", "electron_barrier_eV": 1.02, "hole_barrier_eV": 0.56, "interface_energy_J_per_m2": 1.3, "rough_electron_barriers_at_the_semiconductors_upper_and_lower_faces_from_the_field_in_its_middle_eV": [1.13, 0.91], "k_mesh": [4, 4, 1], "largest_force_eV_per_angstrom": 0.085, "relaxation_settled": true, "thickest_mixed_layer_angstrom": 0.0, "contact_atoms": 96, "contact_atoms_over_3.6_angstrom_from_the_semiconductors": 58, "structure_from_the_learned_potential": {"lattice_angstrom": [[4.37, 6.18, 0.0], [-8.74, 6.18, 0.0], [2.106, 0.333, 41.363]], "species": ["Co", "Co", "Co", "Co", "Co", "Co", "Si", "Si", "Si", "Si", "Si", "Si", "Si", "Si", "Si", "Si", "Si", "Si", "Co", "Co", "Co", "Co", "Co", "Co", "Al", "Al", "Sb", "Al", "Al", "Sb", "Sb", "Sb", "Sb", "Al", "Sb", "Al", "Sb", "Al", "Al", "Sb", "Al", "Sb", "Sb", "Al", "Al", "Al", "Al", "Sb", "Sb", "Sb", "Al", "Al", "Al", "Sb", "Sb", "Sb", "Al", "Al", "Al", "Sb", "Sb", "Sb", "Al", "Al", "Al", "Sb", "Sb", "Sb", "Al", "Al", "Al", "Sb", "Sb", "Sb", "Al", "Al", "Al", "Sb", "Sb", "Sb", "Sb", "Sb", "Al", "Sb", "Al", "Al", "Al", "Al", "Sb", "Al", "Sb", "Sb", "Sb", "Sb", "Al", "Sb", "Al", "Al", "Al", "Al", "Co", "Co", "Co", "Co", "Co", "Co", "Si", "Si", "Si", "Si", "Si", "Si", "Si", "Si", "Si", "Si", "Si", "Si", "Co", "Co", "Co", "Co", "Co", "Co", "Si", "Si", "Si", "Si", "Si", "Si", "Si", "Si", "Si", "Si", "Si", "Si", "Co", "Co", "Co", "Co", "Co", "Co", "Si", "Si", "Si", "Si", "Si", "Si", "Si", "Si", "Si", "Si", "Si", "Si", "Co", "Co", "Co", "Co", "Co", "Co", "Si", "Si", "Si", "Si", "Si", "Si", "Si", "Si", "Si", "Si", "Si", "Si"], "cartesian_positions_angstrom": [[-1.715, 8.187, -16.71], [-3.891, 5.096, -16.677], [-4.822, 10.403, -16.517], [0.786, 6.428, -16.359], [-6.999, 7.302, -16.488], [-1.416, 3.359, -16.336], [-2.974, 6.766, -15.465], [-0.768, 9.836, -15.469], [-3.682, 11.895, -15.147], [-5.861, 8.833, -15.144], [-0.572, 7.376, -14.847], [1.942, 7.933, -14.97], [-3.288, 9.298, -15.268], [0.247, 2.204, -15.092], [-0.261, 4.853, -14.94], [2.42, 5.285, -15.084], [-5.474, 6.2, -15.185], [-2.741, 4.299, -14.75], [-2.053, 10.669, -13.875], [0.244, 9.078, -13.635], [-4.221, 7.674, -13.853], [-0.821, 0.63, -13.761], [-1.933, 6.092, -13.608], [1.334, 3.766, -13.711], [-4.249, 5.336, -12.773], [-0.038, 2.411, -12.47], [-2.089, 8.388, -12.442], [2.639, 5.16, -12.373], [-0.13, 5.276, -12.31], [-7.67, 5.908, -12.281], [-5.919, 8.456, -12.179], [1.688, 7.749, -11.997], [-4.351, 4.759, -10.005], [-2.141, 9.334, -9.872], [-0.041, 4.506, -9.733], [-2.286, 3.077, -9.749], [-4.381, 10.893, -9.754], [2.231, 3.092, -9.668], [-4.314, 6.125, -7.704], [-2.19, 7.75, -7.699], [-0.044, 6.174, -7.632], [2.133, 7.693, -7.615], [-6.49, 7.658, -7.585], [-0.005, 0.079, -7.586], [-2.185, 9.27, -5.463], [-6.555, 9.27, -5.463], [-2.185, 3.09, -5.463], [-4.37, 4.635, -5.463], [-4.37, 10.816, -5.463], [0.0, 4.635, -5.463], [-4.37, 6.18, -3.278], [-4.37, 12.361, -3.278], [0.0, 6.18, -3.278], [-2.185, 7.725, -3.278], [-6.555, 7.725, -3.278], [2.185, 7.725, -3.278], [-2.185, 9.27, -1.092], [-6.555, 9.27, -1.092], [-2.185, 3.09, -1.092], [-4.37, 4.635, -1.092], [-4.37, 10.816, -1.092], [0.0, 4.635, -1.092], [-4.37, 6.18, 1.092], [-8.74, 6.18, 1.092], [0.0, 6.18, 1.092], [-2.185, 7.725, 1.092], [-6.555, 7.725, 1.092], [2.185, 7.725, 1.092], [-2.185, 9.27, 3.278], [-6.555, 9.27, 3.278], [-2.185, 3.09, 3.278], [-4.37, 4.635, 3.278], [-4.37, 10.816, 3.278], [0.0, 4.635, 3.278], [-4.37, 6.18, 5.463], [-8.74, 6.18, 5.463], [0.0, 6.18, 5.463], [-2.185, 7.725, 5.463], [-6.555, 7.725, 5.463], [2.185, 7.725, 5.463], [-4.354, 10.813, 7.612], [-0.026, 4.598, 7.618], [-6.544, 9.295, 7.624], [-4.401, 4.593, 7.637], [-2.233, 3.069, 7.678], [-2.209, 9.234, 7.684], [0.036, 0.167, 9.637], [0.045, 6.229, 9.711], [-6.45, 7.771, 9.802], [-4.354, 6.09, 9.831], [-2.204, 7.698, 9.894], [-2.157, 1.646, 9.951], [-0.112, 4.888, 12.055], [-4.438, 11.208, 11.941], [-5.936, 8.977, 12.218], [-4.376, 4.982, 12.356], [-3.034, 8.612, 12.329], [1.282, 7.078, 12.604], [-1.618, 2.935, 13.12], [-7.269, 6.952, 13.11], [-2.343, 10.623, 13.607], [0.892, 3.168, 13.767], [-4.659, 7.33, 13.626], [-2.112, 5.354, 13.891], [0.349, 8.937, 13.878], [3.406, 6.696, 13.822], [2.155, 4.955, 14.928], [-0.819, 7.098, 15.026], [-3.599, 9.04, 14.8], [-6.136, 8.516, 15.065], [-0.459, 4.45, 15.258], [1.767, 7.608, 15.254], [-3.925, 11.607, 15.121], [-3.354, 6.541, 15.363], [-5.77, 5.953, 15.033], [-1.178, 9.671, 15.373], [-3.037, 4.023, 15.47], [-0.019, 1.864, 15.36], [0.677, 6.013, 16.467], [-4.967, 10.006, 16.354], [-2.4, 8.199, 16.611], [-7.127, 6.913, 16.532], [-1.519, 2.921, 16.696], [-4.613, 5.125, 16.766], [-1.263, 9.68, 18.051], [1.752, 7.52, 17.92], [-4.011, 11.615, 17.68], [-3.417, 6.63, 18.046], [-0.386, 4.499, 17.911], [-6.161, 8.579, 17.678], [-3.757, 9.153, 18.173], [-0.815, 7.073, 17.913], [2.21, 4.933, 17.77], [-5.952, 6.075, 18.287], [-3.019, 3.994, 18.046], [0.045, 1.827, 17.899], [-1.894, 5.546, 19.328], [1.214, 3.342, 19.188], [-4.992, 7.741, 19.481], [0.262, 8.596, 19.334], [3.378, 6.396, 19.192], [-2.838, 10.79, 19.481], [-0.81, 7.066, 20.677], [2.157, 4.966, 20.43], [-3.847, 9.216, 20.852], [-2.995, 3.98, 20.66], [-0.024, 1.877, 20.432], [-6.032, 6.13, 20.838], [-3.396, 6.593, 20.75], [-0.362, 4.439, 20.575], [-6.359, 8.681, 21.001], [-1.224, 9.667, 20.752], [1.816, 7.516, 20.577], [-4.182, 11.761, 21.006], [-1.385, 2.837, 21.926], [-7.599, 7.238, 22.246], [-4.497, 5.042, 22.078], [0.81, 5.914, 21.943], [-5.433, 10.329, 22.262], [-2.316, 8.128, 22.1], [-0.436, 4.48, 23.176], [-6.444, 8.732, 23.63], [-3.398, 6.578, 23.45], [1.754, 7.57, 23.166], [-4.261, 11.827, 23.618], [-1.218, 9.676, 23.432], [-2.956, 3.946, 23.313], [-0.224, 2.021, 23.766], [-5.984, 6.1, 23.524], [-0.772, 7.028, 23.314], [1.957, 5.107, 23.781], [-3.81, 9.185, 23.527]]}, "structure_relaxed_in_r2scan": {"lattice_angstrom": [[4.37, 6.18, 0.0], [-8.74, 6.18, 0.0], [2.152, 0.317, 41.378]], "species": ["Co", "Co", "Co", "Co", "Co", "Co", "Si", "Si", "Si", "Si", "Si", "Si", "Si", "Si", "Si", "Si", "Si", "Si", "Co", "Co", "Co", "Co", "Co", "Co", "Al", "Al", "Sb", "Al", "Al", "Sb", "Sb", "Sb", "Sb", "Al", "Sb", "Al", "Sb", "Al", "Al", "Sb", "Al", "Sb", "Sb", "Al", "Al", "Al", "Al", "Sb", "Sb", "Sb", "Al", "Al", "Al", "Sb", "Sb", "Sb", "Al", "Al", "Al", "Sb", "Sb", "Sb", "Al", "Al", "Al", "Sb", "Sb", "Sb", "Al", "Al", "Al", "Sb", "Sb", "Sb", "Al", "Al", "Al", "Sb", "Sb", "Sb", "Sb", "Sb", "Al", "Sb", "Al", "Al", "Al", "Al", "Sb", "Al", "Sb", "Sb", "Sb", "Sb", "Al", "Sb", "Al", "Al", "Al", "Al", "Co", "Co", "Co", "Co", "Co", "Co", "Si", "Si", "Si", "Si", "Si", "Si", "Si", "Si", "Si", "Si", "Si", "Si", "Co", "Co", "Co", "Co", "Co", "Co", "Si", "Si", "Si", "Si", "Si", "Si", "Si", "Si", "Si", "Si", "Si", "Si", "Co", "Co", "Co", "Co", "Co", "Co", "Si", "Si", "Si", "Si", "Si", "Si", "Si", "Si", "Si", "Si", "Si", "Si", "Co", "Co", "Co", "Co", "Co", "Co", "Si", "Si", "Si", "Si", "Si", "Si", "Si", "Si", "Si", "Si", "Si", "Si"], "cartesian_positions_angstrom": [[-1.727, 8.186, -16.718], [-3.922, 5.108, -16.689], [-4.841, 10.392, -16.536], [0.756, 6.432, -16.365], [-7.01, 7.297, -16.507], [-1.42, 3.36, -16.328], [-3.006, 6.772, -15.471], [-0.786, 9.843, -15.478], [-3.685, 11.878, -15.189], [-5.886, 8.827, -15.15], [-0.591, 7.378, -14.874], [1.934, 7.926, -14.974], [-3.31, 9.297, -15.293], [0.237, 2.207, -15.113], [-0.267, 4.859, -14.927], [2.399, 5.276, -15.108], [-5.489, 6.205, -15.2], [-2.758, 4.301, -14.785], [-2.069, 10.661, -13.894], [0.25, 9.059, -13.658], [-4.233, 7.692, -13.857], [-0.818, 0.61, -13.812], [-1.936, 6.072, -13.63], [1.328, 3.763, -13.72], [-4.244, 5.342, -12.772], [-0.012, 2.354, -12.525], [-2.035, 8.332, -12.44], [2.586, 5.199, -12.424], [-0.197, 5.193, -12.312], [-7.696, 5.897, -12.286], [-5.928, 8.467, -12.15], [1.709, 7.783, -12.0], [-4.345, 4.754, -9.998], [-2.12, 9.317, -9.869], [-0.017, 4.527, -9.718], [-2.255, 3.085, -9.74], [-4.332, 10.898, -9.725], [2.26, 3.13, -9.668], [-4.313, 6.132, -7.698], [-2.178, 7.749, -7.689], [-0.028, 6.18, -7.62], [2.154, 7.701, -7.608], [-6.477, 7.689, -7.588], [0.023, 0.093, -7.575], [-2.185, 9.27, -5.463], [-6.555, 9.27, -5.463], [-2.185, 3.09, -5.463], [-4.37, 4.635, -5.463], [-4.37, 10.816, -5.463], [0.0, 4.635, -5.463], [-4.37, 6.18, -3.278], [-4.37, 12.361, -3.278], [0.0, 6.18, -3.278], [-2.185, 7.725, -3.278], [-6.555, 7.725, -3.278], [2.185, 7.725, -3.278], [-2.185, 9.27, -1.092], [-6.555, 9.27, -1.092], [-2.185, 3.09, -1.092], [-4.37, 4.635, -1.092], [-4.37, 10.816, -1.092], [0.0, 4.635, -1.092], [-4.37, 6.18, 1.092], [-8.74, 6.18, 1.092], [0.0, 6.18, 1.092], [-2.185, 7.725, 1.092], [-6.555, 7.725, 1.092], [2.185, 7.725, 1.092], [-2.185, 9.27, 3.278], [-6.555, 9.27, 3.278], [-2.185, 3.09, 3.278], [-4.37, 4.635, 3.278], [-4.37, 10.816, 3.278], [0.0, 4.635, 3.278], [-4.37, 6.18, 5.463], [-8.74, 6.18, 5.463], [0.0, 6.18, 5.463], [-2.185, 7.725, 5.463], [-6.555, 7.725, 5.463], [2.185, 7.725, 5.463], [-4.364, 10.822, 7.613], [-0.02, 4.608, 7.614], [-6.542, 9.285, 7.634], [-4.4, 4.607, 7.636], [-2.228, 3.081, 7.667], [-2.211, 9.245, 7.682], [-0.004, 0.179, 9.638], [0.035, 6.236, 9.716], [-6.468, 7.758, 9.819], [-4.344, 6.076, 9.86], [-2.214, 7.717, 9.897], [-2.186, 1.682, 9.95], [-0.126, 4.868, 12.028], [-4.493, 11.225, 11.938], [-5.984, 8.997, 12.224], [-4.346, 4.943, 12.405], [-3.127, 8.684, 12.279], [1.27, 7.023, 12.662], [-1.612, 2.914, 13.131], [-7.36, 7.002, 13.15], [-2.385, 10.699, 13.585], [0.884, 3.202, 13.797], [-4.686, 7.342, 13.609], [-2.073, 5.355, 13.885], [0.383, 8.877, 13.91], [3.363, 6.678, 13.849], [2.151, 4.955, 14.962], [-0.807, 7.096, 15.057], [-3.603, 9.05, 14.76], [-6.137, 8.527, 15.047], [-0.46, 4.459, 15.275], [1.767, 7.603, 15.296], [-3.936, 11.609, 15.11], [-3.36, 6.533, 15.327], [-5.772, 5.969, 15.027], [-1.182, 9.679, 15.326], [-3.03, 4.021, 15.456], [-0.024, 1.857, 15.35], [0.675, 6.013, 16.499], [-4.931, 9.978, 16.354], [-2.439, 8.228, 16.584], [-7.113, 6.91, 16.517], [-1.514, 2.924, 16.704], [-4.62, 5.132, 16.755], [-1.269, 9.685, 18.047], [1.766, 7.511, 17.93], [-3.998, 11.614, 17.653], [-3.425, 6.635, 18.046], [-0.378, 4.486, 17.926], [-6.151, 8.57, 17.655], [-3.758, 9.152, 18.19], [-0.833, 7.085, 17.91], [2.219, 4.925, 17.75], [-5.949, 6.073, 18.287], [-3.025, 3.999, 18.04], [0.05, 1.827, 17.884], [-1.891, 5.548, 19.322], [1.253, 3.321, 19.185], [-5.007, 7.75, 19.483], [0.267, 8.592, 19.322], [3.414, 6.37, 19.186], [-2.856, 10.802, 19.478], [-0.796, 7.056, 20.68], [2.174, 4.958, 20.425], [-3.844, 9.212, 20.872], [-2.982, 3.969, 20.664], [-0.008, 1.868, 20.421], [-6.03, 6.125, 20.853], [-3.399, 6.59, 20.748], [-0.355, 4.434, 20.563], [-6.353, 8.675, 21.02], [-1.224, 9.667, 20.745], [1.825, 7.51, 20.565], [-4.173, 11.76, 21.025], [-1.349, 2.818, 21.925], [-7.605, 7.244, 22.261], [-4.486, 5.031, 22.082], [0.836, 5.895, 21.94], [-5.432, 10.332, 22.27], [-2.302, 8.12, 22.1], [-0.42, 4.471, 23.186], [-6.422, 8.718, 23.652], [-3.377, 6.56, 23.436], [1.773, 7.559, 23.16], [-4.24, 11.813, 23.637], [-1.192, 9.657, 23.421], [-2.933, 3.935, 23.313], [-0.208, 2.018, 23.794], [-5.975, 6.093, 23.527], [-0.754, 7.015, 23.314], [1.97, 5.096, 23.797], [-3.803, 9.175, 23.529]]}}], "notes_on_the_results": {"notes": ["the search could add or remove atoms at the chemical potentials given, as if from a reservoir, and the interface energy includes what that gained; had the two crystals been their only source, with pure elements left over, the same cells would give 1.63 J/m², or less if those elements reacted in turn"]}, "run_times": ["structure search with the learned potential PET-MAD, 3 runs (113 to 172 atoms): 673 to 1,101 s each on 16 vCPUs (AMD EPYC, Intel Xeon).", "r²SCAN relaxation in our DFT code, 2 runs (165 to 172 atoms): 154 to 210 s each on 16 vCPUs (AMD EPYC).", "r²SCAN single point in our DFT code (165 atoms): 2,051 s on 16 vCPUs (Intel Xeon).", "r²SCAN single point in our DFT code (172 atoms): 484 s on 16 vCPUs (AMD EPYC)."]}